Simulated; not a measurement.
{"series": "Cu adatoms on α-Al₂O₃(0001), with different endings", "what_changes": "the surface's ending", "about": "These values are gathered from the members' own records, and the series may have further members that aren't given here. A pair of members is compared in the methods that have both. The methods disagree on it if two put it in opposite orders, each by more than any stated margin, and it's otherwise too close to tell if one is within that margin. Signs are counted likewise. A percentage is null where the mean size is within the margin. Agreement between methods doesn't show that they're right.", "quantities": [{"quantity": "adsorption energy, in eV", "methods_and_checks": ["Plane-wave PAW in the DFT code. Sites and paths were searched on a learned potential that was corrected to each member's first method, and were converged in every semilocal one, while any hybrid's values are single points. An adsorption energy is from the clean slab and the free atom, and is negative where the atom binds. Against 26 measured adsorption energies of metal atoms, nearly all on metals, r²SCAN+rVV10's median error is 26% (0.53 eV; always guessing the measured median gives 15%), and it binds too strongly in 21. That misses our mark of 10%."], "members": [{"member": "bare α-Al₂O₃(0001)", "r²SCAN+rVV10": -1.406, "rev-vdW-DF2": -1.067, "PBEsol": -1.204, "HSE06+D3(BJ)": -1.068}, {"member": "hydroxylated α-Al₂O₃(0001), with 15.3 bridging OH per nm²", "note": "Its own record lists a doubt, and the adatom is only metastable on the surface. The search's lowest site opens no bond of the surface's caps. A separate start, with the atom inside one of the surface's bonds to H, ended with one O–H bond open, 0.28 eV lower in r²SCAN+rVV10. So any barriers are those of a metastable adatom, and the barrier to that reaction wasn't calculated. Any adsorption energy in this series is that of the opened structure.", "r²SCAN+rVV10": -1.33, "rev-vdW-DF2": -0.794, "PBEsol": -1.006}], "agreement": {"margin": 0.02, "all methods": {"on_each_member's_sign": {"agree": 2, "disagree": 0}, "on_each_pair's_order": {"agree": 1, "disagree": 0}}, "rev-vdW-DF2 against r²SCAN+rVV10": {"on_each_member's_sign": {"agree": 2, "disagree": 0}, "on_each_pair's_order": {"agree": 1, "disagree": 0}, "mean_difference": 0.438, "mean_absolute_difference_as_percent_of_the_mean_size": 32.0, "mean_absolute_difference_in_changes_between_members_as_percent_of_their_mean_size": 259.2}, "PBEsol against r²SCAN+rVV10": {"on_each_member's_sign": {"agree": 2, "disagree": 0}, "on_each_pair's_order": {"agree": 1, "disagree": 0}, "mean_difference": 0.263, "mean_absolute_difference_as_percent_of_the_mean_size": 19.2, "mean_absolute_difference_in_changes_between_members_as_percent_of_their_mean_size": 160.5}}}]}